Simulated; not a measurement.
{"formula": "HfZrNi2Sn2", "space_group": "Pm", "property": "electric field gradients and quadrupole couplings", "method": {"name": "r²SCAN", "program": "our DFT code", "known_error": "In our tests on 74 crystals, 83 quadrupole couplings of various elements lay typically 10% from the measured ones, and within 25% four times in five, though small ones can be far off."}, "notes": ["The gradients are for atoms at rest. Vzz is the tensor's principal value of largest size. A coupling is the size of eQVzz/h, for the isotope's tabulated quadrupole moment Q (Stone, IAEA, INDC(NDS)-0833, 2021). A site's number counts its element's sites in the structure's order.", "Spin–orbit coupling is left out, which can move the gradients at and beside Hf and Sn. In our tests it moved some heavy elements' by next to nothing, and Bi's in Bi₂Se₃ by over half.", "The remaining notes are on the crystal's structure and ground state.", "In an intermetallic compound, boride, carbide or silicide of a transition metal, the gap in r²SCAN can be too wide as well as too narrow."], "caution": "Some of these results are doubtful; see the notes after them.", "values": {"sites": {"Hf1": {"Vzz_1e21_V_per_m2": -0.178, "asymmetry": 0.51, "Vzz_axis": "at 22° to its shortest bond (to Ni)", "isotope": "177Hf", "quadrupole_coupling_size_MHz": 14.5, "highest_NQR_line_MHz": 3.03}, "Hf2": {"Vzz_1e21_V_per_m2": 0.65, "asymmetry": 0.22, "Vzz_axis": "at 51° to its shortest bond (to Ni)", "isotope": "177Hf", "quadrupole_coupling_size_MHz": 52.8, "highest_NQR_line_MHz": 11.3}, "Hf3": {"Vzz_1e21_V_per_m2": 0.154, "asymmetry": 0.02, "Vzz_axis": "at 18° to its shortest bond (to Ni)", "isotope": "177Hf", "quadrupole_coupling_size_MHz": 12.6, "highest_NQR_line_MHz": 2.69}, "Hf4": {"Vzz_1e21_V_per_m2": -0.22, "asymmetry": 0.71, "Vzz_axis": "at 45° to its shortest bond (to Ni)", "isotope": "177Hf", "quadrupole_coupling_size_MHz": 17.9, "highest_NQR_line_MHz": 3.62}, "Zr1": {"Vzz_1e21_V_per_m2": 0.092, "asymmetry": 0.88, "isotope": "91Zr", "quadrupole_coupling_size_MHz": 0.392, "highest_NQR_line_MHz": 0.106}, "Zr2": {"Vzz_1e21_V_per_m2": 0.079, "asymmetry": 0.42, "isotope": "91Zr", "quadrupole_coupling_size_MHz": 0.338, "highest_NQR_line_MHz": 0.098}, "Zr3": {"Vzz_1e21_V_per_m2": -0.25, "asymmetry": 0.32, "isotope": "91Zr", "quadrupole_coupling_size_MHz": 1.08, "highest_NQR_line_MHz": 0.319}, "Zr4": {"Vzz_1e21_V_per_m2": -0.055, "asymmetry": 0.58, "isotope": "91Zr", "quadrupole_coupling_size_MHz": 0.234, "highest_NQR_line_MHz": 0.066}, "Ni1": {"Vzz_1e21_V_per_m2": -0.153, "asymmetry": 0.35, "isotope": "61Ni", "quadrupole_coupling_size_MHz": 0.598, "highest_NQR_line_MHz": 0.305}, "Ni2": {"Vzz_1e21_V_per_m2": -0.23, "asymmetry": 0.58, "isotope": "61Ni", "quadrupole_coupling_size_MHz": 0.903, "highest_NQR_line_MHz": 0.476}, "Ni3": {"Vzz_1e21_V_per_m2": 0.15, "asymmetry": 0.61, "isotope": "61Ni", "quadrupole_coupling_size_MHz": 0.587, "highest_NQR_line_MHz": 0.311}, "Ni4": {"Vzz_1e21_V_per_m2": 0.21, "asymmetry": 0.48, "isotope": "61Ni", "quadrupole_coupling_size_MHz": 0.824, "highest_NQR_line_MHz": 0.428}, "Ni5": {"Vzz_1e21_V_per_m2": -0.2, "asymmetry": 0.0, "isotope": "61Ni", "quadrupole_coupling_size_MHz": 0.799, "highest_NQR_line_MHz": 0.4}, "Ni6": {"Vzz_1e21_V_per_m2": -0.155, "asymmetry": 0.01, "isotope": "61Ni", "quadrupole_coupling_size_MHz": 0.607, "highest_NQR_line_MHz": 0.303}, "Ni7": {"Vzz_1e21_V_per_m2": -0.024, "asymmetry": 0.63, "isotope": "61Ni", "quadrupole_coupling_size_MHz": 0.095, "highest_NQR_line_MHz": 0.05}, "Ni8": {"Vzz_1e21_V_per_m2": -0.182, "asymmetry": 0.64, "isotope": "61Ni", "quadrupole_coupling_size_MHz": 0.712, "highest_NQR_line_MHz": 0.38}, "Sn1": {"Vzz_1e21_V_per_m2": 0.92, "asymmetry": 0.02}, "Sn2": {"Vzz_1e21_V_per_m2": 0.89, "asymmetry": 0.74}, "Sn3": {"Vzz_1e21_V_per_m2": -0.7, "asymmetry": 0.55}, "Sn4": {"Vzz_1e21_V_per_m2": 1.05, "asymmetry": 0.15}, "Sn5": {"Vzz_1e21_V_per_m2": 0.96, "asymmetry": 0.26}, "Sn6": {"Vzz_1e21_V_per_m2": 0.81, "asymmetry": 0.43}, "Sn7": {"Vzz_1e21_V_per_m2": -0.94, "asymmetry": 0.43}, "Sn8": {"Vzz_1e21_V_per_m2": -0.9, "asymmetry": 0.3}}}, "structure": {"cell": {"a": 8.62, "b": 4.31, "c": 12.93, "beta": 109.47}, "sites": [["Hf", "1a", 0, 0, 0], ["Hf", "1a", 0.2501, 0, 0.5], ["Hf", "1a", 0.5, 0, 0.9996], ["Hf", "1b", 0.125, 0.5, 0.75], ["Zr", "1a", 0.7498, 0, 0.4998], ["Zr", "1b", 0.375, 0.5, 0.2497], ["Zr", "1b", 0.6251, 0.5, 0.7498], ["Zr", "1b", 0.875, 0.5, 0.25], ["Ni", "1a", 0.0639, 0, 0.6256], ["Ni", "1a", 0.3117, 0, 0.1236], ["Ni", "1a", 0.5614, 0, 0.6247], ["Ni", "1a", 0.8121, 0, 0.1237], ["Ni", "1b", 0.1877, 0.5, 0.3757], ["Ni", "1b", 0.4367, 0.5, 0.8753], ["Ni", "1b", 0.6876, 0.5, 0.3749], ["Ni", "1b", 0.9388, 0.5, 0.8754], ["Sn", "1a", 0.125, 0, 0.2499], ["Sn", "1a", 0.374, 0, 0.7502], ["Sn", "1a", 0.6244, 0, 0.2489], ["Sn", "1a", 0.8766, 0, 0.7506], ["Sn", "1b", 0.0017, 0.5, 0.5009], ["Sn", "1b", 0.2497, 0.5, 0.9992], ["Sn", "1b", 0.4988, 0.5, 0.4999], ["Sn", "1b", 0.7498, 0.5, 0.9996]], "relaxed_in": "r²SCAN", "starting_structure": "a calculated one from the Open Quantum Materials Database"}, "ground_state": {"method": "r²SCAN", "program": "our DFT code", "energy_above_hull_meV_per_atom": 0, "magnetic_order": "none"}, "notes_on_the_results": {"notes": ["The gradient at Ni1, Ni2, Ni3, Ni4, Ni5, Ni6, Ni7 and Ni8 is less sure than the known error says. In our repeats of gradients over 0.3 × 10²¹ V/m² that passed our other checks, our DFT code's and VASP's sizes differed by over a quarter at 17 of 48 sites of Ni and 12 of 44 of Ir, against 4% of all others.", "Where the asymmetry is near 1, Vzz's sign and axis say little."]}, "run_times": {"this_property": ["Our DFT code, r²SCAN single point with electric field gradients (24 atoms, 100 k-points): 64 s on 16 vCPUs (AMD EPYC)."]}}